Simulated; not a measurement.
{"formula": "Ba3MgSi2O8", "space_group": "P-3", "property": "electronic permittivity and Born charges", "method": {"name": "HSE06 perturbation theory, with the ions held, on the structure from r²SCAN", "program": "dft", "known_error": "In our tests of HSE06 on 19 crystals without moments, the electronic permittivity was typically 2% from the measured one, and at worst 35% too low."}, "notes": ["The indices and the reflectance, at normal incidence, hold well below the gap and above the vibrations, and the polarisability is by Clausius and Mossotti's relation. A single permittivity is a mean over directions, and the single index and the reflectance follow from the mean electronic permittivity. The principal indices are listed lowest first, and the birefringence is their spread.", "Tensors have x along a and y in the plane of a and b, and a Born tensor is that of the atom at its site's listed position, with a row for each direction of the field. An element's sites are numbered in the structure's order.", "The structure's stability wasn't tested in HSE06.", "The remaining notes are on the crystal's structure and ground state.", "The gap in r²SCAN is typically 20 to 30% too narrow, by our tests."], "values": {"electronic_permittivity": 3.18, "refractive_index": 1.78, "principal_refractive_indices": [1.776, 1.776, 1.794], "birefringence": 0.017, "reflectance_below_the_gap": 0.079, "electronic_polarisability_Å3_per_formula_unit": 20.0, "electronic_permittivity_tensor": [[3.15, 0, 0], [0, 3.15, 0], [0, 0, 3.22]], "born_charges_e": [{"site": "Ba1", "mean": 2.76, "tensor": [[2.69, 0.02, 0], [-0.02, 2.69, 0], [0, 0, 2.9]]}, {"site": "Ba2", "mean": 2.73, "tensor": [[2.7, -0.01, 0], [0.01, 2.7, 0], [0, 0, 2.78]]}, {"site": "Ba3", "mean": 2.75, "tensor": [[2.7, 0, 0.08], [0, 2.71, 0.02], [0.09, 0.01, 2.83]]}, {"site": "Mg1", "mean": 2.31, "tensor": [[2.34, 0.02, 0], [-0.02, 2.34, 0], [0, 0, 2.25]]}, {"site": "Mg2", "mean": 2.31, "tensor": [[2.35, -0.01, 0], [0.01, 2.35, 0], [0, 0, 2.24]]}, {"site": "Si", "mean": 2.9, "tensor": [[2.87, 0.01, -0.12], [0.01, 2.79, -0.06], [-0.09, -0.01, 3.04]]}, {"site": "O1", "mean": -2.06, "tensor": [[-2.03, 0.14, -0.06], [0.16, -2.31, 0.17], [-0.07, 0.19, -1.85]]}, {"site": "O2", "mean": -1.99, "tensor": [[-1.49, -0.09, 0.11], [-0.09, -1.66, 0.07], [0.05, 0.03, -2.81]]}, {"site": "O3", "mean": -2.05, "tensor": [[-2.45, -0.01, 0.1], [-0.02, -1.96, 0.01], [0.12, 0.01, -1.74]]}, {"site": "O4", "mean": -2.07, "tensor": [[-2.0, -0.13, -0.1], [-0.14, -2.21, -0.21], [-0.11, -0.24, -2.0]]}]}, "structure": {"cell": {"a": 9.727, "c": 7.284}, "sites": [["Ba", "1a", 0, 0, 0], ["Ba", "2d", "1/3", "2/3", 0.0085], ["Ba", "6g", 0.0021, 0.3341, 0.6811], ["Mg", "1b", 0, 0, 0.5], ["Mg", "2d", "1/3", "2/3", 0.5178], ["Si", "6g", 0.0093, 0.3379, 0.2427], ["O", "6g", 0.0013, 0.8254, 0.6756], ["O", "6g", 0.0514, 0.3572, 0.0275], ["O", "6g", 0.1562, 0.6656, 0.701], ["O", "6g", 0.1558, 0.4903, 0.3513]], "relaxed_in": "r²SCAN", "starting_structure": "a calculated one from the Materials Project"}, "ground_state": {"method": "r²SCAN", "program": "dft", "energy_above_hull_meV_per_atom": 3, "magnetic_order": "none"}, "run_times": {"this_property": ["HSE06 single point (42 atoms, 9 k-points): 26 s on 16 vCPUs (AMD EPYC).", "HSE06 DFPT permittivity and Born charges with their ground state (42 atoms, 9 k-points): 9.8 min on 32 vCPUs (AMD EPYC).", "Together these used 5.4 vCPU-hours."]}}